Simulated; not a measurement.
{"formula": "Ag2Ta4O11", "space_group": "R-3c", "property": "Seebeck coefficient against doping and temperature", "of": {"carriers": "electrons"}, "method": {"name": "Boltzmann equation at a constant relaxation time, on r²SCAN's bands with spin–orbit coupling", "program": "The DFT code and BoltzTraP2 26.3.1", "known_error": "In our only tests with gaps over 1 eV in r²SCAN, on three oxides and TiCoSb, whose gaps reach 2.2 eV, it fell short of all 14 measured coefficients, typically by a third. Our checks add no k-points between the lines that a note describes, so a value can occasionally be off by several times what they show, above all where many bands cross near an edge, as in a supercell."}, "notes": ["Each mass is that of one parabolic band with as many electrons and the same conductivity or Seebeck coefficient.", "The values without an axis are for grains of all orientations side by side.", "While one sign of carrier conducts, the coefficient depends on how the relaxation time changes with energy, and not on its length. The second set of values has scattering in proportion to the density of states, which in doped crystals missed measurements by more, nearly always falling short, and sometimes had the wrong sign.", "The highest power factor is sought among the dopings of 10¹⁷ to 10²¹ per cm³ that give the coefficient the carriers' own sign, and leave the Fermi level within 0.5 eV of the gap.", "Doping only moves the Fermi level in the static crystal's bands, which is crude at 10²¹ per cm³. Phonon drag and polarons are left out, and whether the crystal can be so doped or so heated isn't calculated.", "The remaining notes are on the crystal's structure and ground state.", "r²SCAN puts Cu's and Ag's filled d levels too high, so such a compound's gap is typically 0.8 to 1.5 eV too narrow, and can close."], "values": {"net_doping_per_cm3": [1e+18, 1e+19, 1e+20, 1e+21], "seebeck_coefficient_microvolt_per_K": {"300 K": [-414, -224, null, -74], "600 K": [-560, -367, null, -104], "900 K": [-667, -470, -284, -132]}, "seebeck_coefficient_with_scattering_by_density_of_states_microvolt_per_K": {"300 K": [-363, -175, null, null], "600 K": [-469, -274, -98, null], "900 K": [-555, -358, -168, null]}, "seebeck_coefficient_by_axis_microvolt_per_K": {"a": {"300 K": [-414, -223, null, null], "600 K": [null, null, null, null], "900 K": [null, null, null, null]}, "c": {"300 K": [-414, -224, null, null], "600 K": [null, null, null, null], "900 K": [null, null, null, null]}}, "conductivity_over_relaxation_time_1e18_per_ohm_m_s": {"300 K": [0.051, 0.51, null, null], "600 K": [null, null, null, null], "900 K": [null, null, null, null]}, "conductivity_over_relaxation_time_by_axis_1e18_per_ohm_m_s": {"a": {"300 K": [0.059, 0.59, null, null], "600 K": [null, null, null, null], "900 K": [null, null, null, null]}, "c": {"300 K": [0.036, 0.35, null, null], "600 K": [null, null, null, null], "900 K": [null, null, null, null]}}, "fermi_level_above_the_conduction_band_bottom_eV": {"300 K": [-0.06, 0.01, 0.12, 0.25], "600 K": [-0.19, -0.07, 0.06, 0.22], "900 K": [-0.39, -0.21, -0.03, 0.18]}, "conductivity_mass_in_electron_masses": {"300 K": [0.55, 0.56, null, null], "600 K": [null, null, null, null], "900 K": [null, null, null, null]}, "seebeck_mass_in_electron_masses": {"300 K": [0.54, 0.55, null, 2.6], "600 K": [null, null, null, 1.9], "900 K": [1.3, 1.3, 1.4, 1.7]}, "highest_power_factor_over_relaxation_time_1e10_W_per_m_K2_s": {"300 K": null, "600 K": null, "900 K": null}, "doping_at_that_power_factor_per_cm3": {"300 K": null, "600 K": null, "900 K": null}, "seebeck_coefficient_at_that_power_factor_microvolt_per_K": {"300 K": null, "600 K": null, "900 K": null}, "with_a_coefficient_of_at_least_100_microvolt_per_K": {"highest_power_factor_over_relaxation_time_1e10_W_per_m_K2_s": {"300 K": null}, "doping_at_that_power_factor_per_cm3": {"300 K": null}, "seebeck_coefficient_at_that_power_factor_microvolt_per_K": {"300 K": null}}, "gap_of_these_bands_eV": 2.85}, "structure": {"cell": {"a": 6.213, "c": 36.957}, "sites": [["Ag", "12c", 0, 0, 0.1707], ["Ta", "6b", 0, 0, 0], ["Ta", "18e", 0.3635, 0, 0.25], ["O", "12c", 0, 0, 0.0932], ["O", "18e", 0.752, 0, 0.25], ["O", "36f", 0.0347, 0.2768, 0.531]], "relaxed_in": "r²SCAN", "starting_structure": "a calculated one from the Materials Project"}, "ground_state": {"method": "r²SCAN", "program": "dft", "energy_above_hull_meV_per_atom": 0, "magnetic_order": "none"}, "notes_on_the_results": {"notes": ["The bands have a gap of 2.85 eV, against a gap of 2.89 eV without spin–orbit coupling.", "The sums count the calculated bands' states within 1.2 eV of the band edges, with BoltzTraP2's limit on the Fermi function's argument (fd._FD_XMAX) set to 60. For the second set, our script finds the mean squared velocity at each energy in bins of 0.005 meV, on up to eight randomly shifted k-meshes.", "BoltzTraP2 interpolated the bands from 579 k-points that symmetry leaves distinct, and misses further points near the edges by about 1 meV. The crystal's lattice planes lie up to 12.3 Å apart, so each k-point near a band edge was put on a line of 16 across the zone, at right angles to those planes. As a check, the sums were repeated with lines of half as many, and with a Fourier series that is smoother from one line to the next, each time with other random shifts. That changes the given tables of Seebeck coefficients and conductivities by 5% or less, with a coefficient's size taken as at least 86 μV/K and at most 500. Any that it changes by over 5%, or doesn't give, is null, as is an axis's coefficient wherever its conductivity is. So is any mass or power factor that rests on one, or itself changes by over 10%, or whose best doping isn't settled."]}, "run_times": {"this_property": ["r²SCAN+SOC single point with band energies, 3 runs (34 atoms, 32 k-points): from 23 s (bands at 18 k-points) to 98 s (bands at 60 k-points) on 16 vCPUs (Intel Xeon), summing to 2.7 min.", "r²SCAN+SOC single point with band energies, 5 runs (34 atoms, 32 k-points): from 1.8 min (bands at 104 k-points) to 11 min (bands at 105 k-points) on 16 vCPUs (Intel Xeon), summing to 35 min.", "BoltzTraP2, band interpolation and Boltzmann transport, 3 runs (34 atoms, 30 bands): from 29 s (579 irreducible k-points) to 52 s (295 irreducible k-points) on 4 vCPUs (AMD EPYC), summing to 2.0 min.", "Together these used 10 vCPU-hours."]}}